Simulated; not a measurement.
{"formula": "ZrTiSb2", "space_group": "P2_1", "property": "Bader charges", "method": {"name": "r²SCAN, with Bader's analysis of the density", "program": "our DFT code", "known_error": "In our tests on over 100 crystals, our DFT code's and VASP's mean charges of an element differed by 0.01 e in the median, and by about 0.3 e at most, in perchlorates, where our DFT code's match a calculation with all the electrons."}, "notes": ["A Bader charge is not an oxidation state: in a salt it's usually smaller, and in an alloy it also counts how the atoms share the space.", "Our own script averages the atoms' charges, and gives any maximum of the density on a bond between two like atoms of a non-metal or metalloid to those atoms.", "Electrons between the atoms, as in an electride, count as an atom's unless the density has a maximum there.", "The values leave out spin–orbit coupling."], "values": {"mean_charges_e": {"Zr": 1.25, "Ti": 1.13, "Sb": -1.19}, "mean_basin_volumes_Å3": {"Zr": 16.1, "Ti": 13.0, "Sb": 28.1}}, "structure": {"cell": {"a": 5.541, "b": 5.554, "c": 5.546, "beta": 90.37}, "sites": [["Zr", "2a", 0.144, 0, 0.1079], ["Ti", "2a", 0.3581, 0.2835, 0.6096], ["Sb", "2a", 0.164, 0.7984, 0.59], ["Sb", "2a", 0.3464, 0.4848, 0.0976]], "relaxed_in": "r²SCAN", "starting_structure": "a calculated one from the Open Quantum Materials Database"}, "ground_state": {"method": "r²SCAN", "program": "our DFT code", "energy_above_hull_meV_per_atom": 49, "magnetic_order": "none"}, "run_times": {"this_property": ["Our DFT code, r²SCAN single point with Bader charges (8 atoms, 540 k-points): 19 s on 16 vCPUs (AMD EPYC)."]}}